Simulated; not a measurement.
{"formula": "Sc3BO6", "space_group": "Cmc2_1", "property": "lattice thermal conductivity", "of": {"temperature_K": 300}, "method": {"name": "the phonons' Boltzmann equation with three-phonon, four-phonon and isotope scattering, and wave-like tunnelling between branches, on forces from r²SCAN", "program": "The DFT code, phono3py 4.13 and FourPhonon 1.3, with our own scripts for the force constants", "known_error": "In our test of r²SCAN near 300 K on 44 crystals that are bonded in three dimensions, it lay typically 13% above single crystals' measured values and 50% above polycrystals', and one in ten was off by a factor of 2."}, "notes": ["The crystal is taken as perfectly ordered, and any mixing of its elements on one kind of site, as in a solid solution, would usually lower the conductivity, and greatly if their masses differ widely.", "The conductivity is a mean over directions, for the perfect lattice as it is at 0 K, whether or not that survives to this temperature.", "The force constants were fitted to the forces in 70 randomly displaced supercells, with Born charges found by perturbation theory with r²SCAN.", "The strongest bonds set the cubic forces' share, which says little of a loosely held atom.", "The carriers' medians are weighted by the heat that each mode carries, and that of the free path needn't be the product of the other two. These medians follow whichever modes still carry the heat, so more scattering can raise them.", "Branches are counted from the lowest at each wavevector.", "The phonons' mesh has 270 wavevectors, and a listed mode's share of the heat is that of all its equivalent wavevectors together. The modes nearest Γ also stand for the longer waves that the mesh misses, so their shares, and those of the lowest frequencies, depend on the mesh.", "Tunnelling between branches is in the conductivity, and is left out of the shares of the heat and of the medians.", "An element's sites are numbered in the order in which the structure lists them.", "Wavevectors q are in the reciprocal axes of the conventional cell. After ≡ comes the shortest equivalent one.", "The remaining notes are on the crystal's structure and ground state.", "The gap in r²SCAN is typically 20 to 30% too narrow, by our tests."], "caution": "Some of these results are doubtful; see the notes after them.", "structure": {"cell": {"a": 8.159, "b": 10.212, "c": 4.84}, "sites": [["Sc", "4a", 0, 0.1021, 0], ["Sc", "8b", 0.1903, 0.3933, 0.0569], ["B", "4a", 0, 0.3044, 0.6066], ["O", "4a", 0, 0.2942, 0.3001], ["O", "4a", 0, 0.4411, 0.72], ["O", "8b", 0.1447, 0.24, 0.742], ["O", "8b", 0.1617, 0.0198, 0.281]], "relaxed_in": "r²SCAN", "starting_structure": "a calculated one from the Alexandria database"}, "values": {"conductivity_W_per_m_K": 5.9, "conductivity_by_axis_W_per_m_K": null, "isotopically_pure_conductivity_W_per_m_K": 6.0, "conductivity_in_100_nm_grains_W_per_m_K": 4.4, "frequency_below_which_heat_is_carried_in_100_nm_grains_cm-1": {"50%": 105, "90%": 354}, "percent_of_heat_by_the_lowest_three_branches_in_100_nm_grains": 65, "lattice_thermal_diffusivity_mm2_per_s": 2.1, "isochoric_heat_capacity_MJ_per_m3_K": 2.8, "heat_carriers": {"median_free_path_nm": 27, "median_speed_km_per_s": 4.3, "median_lifetime_ps": 4.9, "percent_of_heat_capacity_that_carries_half_the_heat": 0.64}, "frequency_below_which_heat_is_carried_cm-1": {"50%": 89, "90%": 281}, "percent_of_heat_by_frequency_cm-1": {"0 to 100": 59, "100 to 150": 17, "150 to 200": 7, "200 to 250": 5, "250 to 300": 3, "300 to 350": 2, "350 to 400": 2, "400 to 450": 1, "over 450": 5}, "percent_of_heat_by_branch": {"1": 16, "2": 33, "3": 26, "4": 4, "5": 2, "6": 1, "7 to 60": 18}, "modes_that_carry_the_most_heat": [{"branch": 3, "at": "q = (0, 0, 1/9)", "equivalent_wavevectors": 2, "frequency_cm-1": 76, "speed_km_per_s": 9.6, "lifetime_ps": 19, "percent_of_heat": 7.3}, {"branch": 3, "at": "q = (1/5, 0, 0)", "equivalent_wavevectors": 2, "frequency_cm-1": 76, "speed_km_per_s": 9.0, "lifetime_ps": 15, "percent_of_heat": 5.7}, {"branch": 2, "at": "q = (1/5, 0, 1/9)", "equivalent_wavevectors": 4, "frequency_cm-1": 61, "speed_km_per_s": 5.3, "lifetime_ps": 24, "percent_of_heat": 5.5}, {"branch": 2, "at": "q = (1/5, 1/3, 0)", "equivalent_wavevectors": 4, "frequency_cm-1": 71, "speed_km_per_s": 5.2, "lifetime_ps": 12, "percent_of_heat": 3.4}, {"branch": 3, "at": "q = (1/5, 0, 1/9)", "equivalent_wavevectors": 4, "frequency_cm-1": 98, "speed_km_per_s": 8.1, "lifetime_ps": 6.4, "percent_of_heat": 3.4}, {"branch": 2, "at": "q = (1/5, 1/3, 1/9)", "equivalent_wavevectors": 8, "frequency_cm-1": 78, "speed_km_per_s": 4.7, "lifetime_ps": 8.8, "percent_of_heat": 3.2}, {"branch": 2, "at": "q = (0, 1/3, 1/9)", "equivalent_wavevectors": 4, "frequency_cm-1": 70, "speed_km_per_s": 4.9, "lifetime_ps": 9.9, "percent_of_heat": 2.5}, {"branch": 3, "at": "q = (0, 1/3, 1/9)", "equivalent_wavevectors": 4, "frequency_cm-1": 106, "speed_km_per_s": 7.4, "lifetime_ps": 4.2, "percent_of_heat": 2.2}], "heat_capacity_weighted_anharmonic_linewidth_percent_of_frequency": 1.7, "cubic_forces_at_classical_thermal_displacements_percent_of_harmonic": 12, "four_phonon_percent_of_heat_carrying_phonons_scattering": 6, "tunnelling_percent_of_conductivity": 11}, "ground_state": {"method": "r²SCAN", "program": "dft", "energy_above_hull_meV_per_atom": 56, "magnetic_order": "none"}, "notes_on_the_results": {"notes": ["The values by direction aren't settled, since the mesh of phonons is too coarse for them.", "The conductivity would be 6% higher without four-phonon scattering, and unchanged in the relaxation-time approximation.", "Our own correction for the longest sound waves, which phono3py's mesh samples poorly, gives 15% of the conductivity.", "The grains' walls are taken to scatter every phonon. The conductivity in grains includes 0.63 W/(m K) of tunnelling, which was calculated again with the walls' scattering added to the modes' widths.", "Tunnelling isn't calculated again for the mean values without four-phonon scattering and with one isotope of each element, but is held at 0.63 W/(m K).", "By the fitted force constants, the lowest optical mode at Γ is 155 cm⁻¹, with 50% of its kinetic energy on O (18% on O2 and 18% on O4) and 48% on Sc (44% on Sc1); and the lowest mode of the waves that double the cell, at the zone-boundary point q = (1, 0, 0) ≡ (0, 1, 0), is 60 cm⁻¹, with 61% of its kinetic energy on Sc (60% on Sc2) and 34% on O (13% on O3 and 11% on O2). A mode can be low because its atoms are heavy, so these shares needn't show which atom is held most loosely.", "A separate calculation of its harmonic spectrum, by frozen waves, found no imaginary mode at its own wavevectors."]}, "run_times": {"this_property": ["Drawing of randomly displaced supercells: 2 s on 4 vCPUs (Intel Xeon).", "r²SCAN single point, 62 runs: from 6 s (60 atoms, 2×2×2 k-mesh) to 18 s (60 atoms, 18 k-points) on 16 vCPUs (AMD EPYC), summing to 12 min.", "r²SCAN single point, 12 runs: from 10 s (60 atoms, 4 k-points) to 20 s (100 atoms, 2 k-points) on 4 vCPUs (AMD EPYC), summing to 3.2 min.", "r²SCAN DFPT permittivity and Born charges with their ground state (20 atoms, 54 k-points, further k-points of its own for the field's response): 23 s on 4 vCPUs (Intel Xeon 6975P-C).", "phono3py and FourPhonon, phonon Boltzmann transport with three-phonon scattering and randomly sampled four-phonon processes, after a fit of force constants to given forces (20 atoms, 270 three-phonon q-points): 11 min on 16 vCPUs (AMD EPYC).", "Together these used 6.4 vCPU-hours."]}}